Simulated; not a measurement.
{"formula": "La2Sn2O7", "space_group": "Fd-3m", "property": "refractive index and optical absorption", "method": {"name": "r²SCAN by independent particles, moved to HSE06's gap, without excitons, local fields, phonons or spin–orbit coupling", "program": "dft", "known_error": "In our tests on 54 crystals with direct gaps over 1.2 eV, it missed the refractive index measured below the gap by 3% on average, while Abbe numbers were about a quarter too high, and absorption near the edge was often only half the measured."}, "notes": ["r²SCAN misplaces the f levels of La, so the transitions from or to them are unreliable.", "The remaining notes are on the crystal's structure and ground state.", "The gap in r²SCAN is typically 20 to 30% too narrow, by our tests."], "structure": {"origin_choice": 2, "cell": {"a": 10.728}, "sites": [["La", "16c", 0, 0, 0], ["Sn", "16d", 0.5, 0.5, 0.5], ["O", "8a", 0.125, 0.125, 0.125], ["O", "48f", 0.4201, 0.125, 0.125]], "relaxed_in": "r²SCAN", "starting_structure": "a calculated one from the Materials Project"}, "values": {"refractive_index_at_long_wavelengths": 1.98, "electronic_permittivity": 3.92, "refractive_index_at_589_nm": 2.02, "abbe_number": 38, "onset_of_direct_absorption_at_1_per_μm_eV": 4.9, "onset_above_band_gap_eV": 0.49, "onset_of_direct_absorption_at_10_per_μm_eV": 5.53, "direct_absorption_at_589_nm_per_μm": 0, "efficiency_of_an_ideal_solar_cell_0.5_μm_thick_by_direct_absorption_percent": 0.0}, "measured": ["The measured optical gap is 4.2 eV, from a plot of α² for direct transitions, at an unstated temperature, by spectroscopic ellipsometry, on an epitaxial film, taken here to be of the form with space group Fd-3m (Hensling et al., APL Materials, 2021).", "A measured optical gap includes the effect of vibrations, which usually narrow it, by as much as 1 eV in the widest gaps. The exciton's binding lowers it too, and only some calculations include that. It can lie above a calculated one where the gap is indirect or forbidden, or where it is read from a Tauc plot, which depends on the kind of transition that is assumed."], "ground_state": {"method": "r²SCAN", "program": "dft", "energy_above_hull_meV_per_atom": 0, "magnetic_order": "none"}, "notes_on_the_results": {"notes": ["Every transition is moved up by 0.88 eV, which makes the least direct gap 4.40 eV, as in HSE06. That is also its band gap.", "The transition across r²SCAN's least direct gap, at Γ, is forbidden or nearly so: its Kane energy 2|p|²/m is under 0.01 eV. The first transition at that point whose mean Kane energy is 1 eV or more lies 0.49 eV higher.", "Direct absorption that is under 1 per μm, but can still matter in a thick piece, begins at the least direct gap of 4.40 eV.", "Up to 11 eV, the mean ε₂, smoothed, has peaks of 1.7 at 6.2 eV, 5.6 at 8.1 eV and 4.6 at 10.3 eV.", "The onsets share the error of HSE06's gap. In our tests on crystals other than halides to which it gave 4 to 6 eV, HSE06 missed 14 measured band gaps by 0.4 eV on average, nearly always too narrow, and 28 edges of absorption by as much, either way."]}, "run_times": {"this_property": ["HSE06 single point (22 atoms, 16 k-points): 34 s on 16 vCPUs (AMD EPYC).", "r²SCAN single point with independent-particle optics, 2 runs (22 atoms, 4×4×4 k-mesh): 10 s (1 k-point for the optics, 87 empty bands) and 2.7 min (115 empty bands) on 4 vCPUs (AMD EPYC).", "Together these used 20 vCPU-minutes."]}}